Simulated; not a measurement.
{"title": "Diffusion of Hf through TaB₂, by Ta vacancies", "series": ["Guests in TaB₂, on the Ta site", "Hf in conducting borides, oxides and phosphides, on a metal's site"], "method": "Plane-wave PAW DFT in our DFT code, in a neutral periodic cell of the ideal crystal, of fixed size, at 0 K, with no zero-point energy or spin–orbit coupling. The learned potential PET-OMat-S 1.0 proposed starting structures, and gives none of the values. r²SCAN relaxed them with quicker settings: a 2×2×2 k-mesh, a smearing of 0.2 eV, coarser grids, larger cores for a host's late metals, and plane waves that fade out around 390 eV. r²SCAN's energies are single points at those structures, on a 6×6×5 mesh (interpolated from a coarser one) with that cutoff at 390 eV and a search for lower electronic and magnetic states, and are extrapolated from a smearing of 0.1 eV to none. PBEsol, RPBE and optB86b-vdW gave single points on the coarse mesh, with spin only where r²SCAN has moments and with those structures stretched to each one's own lattice, and take r²SCAN's correction for the mesh. Tantalum has 13 valence electrons.", "search": "The potential found 10 forms and tried 47 paths between them. r²SCAN then made 10 relaxations, screened the saddles that could matter by single points, and made 3 climbing-image elastic bands, from bent starts. No saddle's vibrations were calculated. The search allows one vacancy, within 5.6 Å of the guest, and at most one host atom on a wrong site, so it leaves out clusters of vacancies. This is diffusion through the perfect lattice, while in a real film grain boundaries are often much faster.", "definitions": "The migration barrier is the highest saddle of the lowest path found on which the guest can travel without end, over the defect's lowest form. The pair has to travel as a whole, so the vacancy must also get round the guest, or leave it and come back. A binding energy is positive where the two attract. The activation energies are the highest saddle over the lone guest on its site, with and without the cost of making the vacancy, and hold at low temperature while few guests are paired. But where a vacancy costs less than the binding energy, most guests on these sites are paired in equilibrium, so the one with equilibrium vacancies counts from the pair, and equals the migration barrier. Clusters aren't allowed for. A guest that prefers another sort of site has to pay that difference too. A removed host atom joins its own pure element (body-centred cubic Ta; α-rhombohedral B), so energies for different sites aren't for one equilibrium. A relaxation volume is by how much the defect would swell the crystal at a fixed shape (which the bulk modulus also assumes), and directions are on the conventional cell's three axes.", "known_errors": "Against measurements, the main method's activation energies with equilibrium vacancies, taken at a pure element's chemical potential or midway between the two and not at these records' narrower limits, were 51% off on average (2.25 eV, and at worst 101% too high, for Mo in MoSi₂) for 10 cases in TiC, ZrC, NbC, NiAl, MoSi₂, TiSi₂, CoSi₂ and TiN, and 9 were too high. That misses our mark for the values. The other functionals erred alike. The cell's size and the search's limits explain a part. The rest, which wasn't tested, is probably that real samples are off stoichiometry, and diffuse by clusters of defects or along boundaries. So diffusion in a real film may be many decades faster. The barrier wasn't checked apart from the other terms. In tests, a final mesh 1.6 times as dense moved 9 barriers by 0.01 eV on average (0.4% of their size, and 0.03 eV at most), and 21 vacancies' formation energies by 0.03 eV on average (1.4% of their size, and 0.13 eV at most). Cells of twice the size moved 14 barriers by 0.09 eV on average (3.0% of their size, and 0.39 eV at most), and 12 vacancies' formation energies by 0.07 eV on average (2.3% of their size, and 0.29 eV at most). VASP in our DFT code's place moved 7 barriers by 0.01 eV on average (0.3% of their size, and 0.02 eV at most), and 4 vacancies' formation energies by 0.01 eV on average (0.3% of their size, and 0.02 eV at most). The search can miss a lower path or form. Of 53 routes that a test searched again, twice as hard and with other potentials, 4 ended with a saddle or a resting form over 0.1 eV lower, and 2 with one that much higher, by up to 23% of the barrier. Binding energies are less sure in proportion. The denser mesh moved 7 of them by 0.03 eV on average (9% of their size, and 0.06 eV at most), and the larger cells moved 10 by 0.04 eV (10%, and 0.14 eV at most).", "host": {"name": "TaB₂", "structure": "AlB₂ type", "space_group": "P6/mmm (191)", "r²SCAN lattice constants, Å": [3.09, 3.09, 3.304], "r²SCAN bulk modulus, GPa": 315, "supercell": "192 sites, at least 12.36 Å from their images", "formation energy, eV per atom": {"r²SCAN": -0.68, "PBEsol": -0.71, "RPBE": -0.63, "optB86b-vdW": -0.66}, "r²SCAN mean Bader charges, e": {"Ta": 1.53, "B": -0.76}}, "values": {"migration barrier, eV": {"r²SCAN": 6.47, "PBEsol": 6.65, "RPBE": 6.18, "optB86b-vdW": 6.36}, "vacancy's formation energy, eV": {"against pure Ta": {"r²SCAN": 0.17, "PBEsol": 0.76, "RPBE": 0.18, "optB86b-vdW": 0.42}}, "binding energy of the lowest pair, eV": {"r²SCAN": 0.01, "PBEsol": 0.0, "RPBE": 0.0, "optB86b-vdW": 0.0}, "activation energy at a fixed concentration of vacancies, eV": {"r²SCAN": 6.47, "PBEsol": 6.65, "RPBE": 6.18, "optB86b-vdW": 6.36}, "r²SCAN binding energy of a pair 5.35 Å apart, eV": 0.01, "the path's highest hop that moves the guest": {"in which": "the guest moves 3.06 Å", "its top over the lowest pair, eV": {"r²SCAN": 6.47, "PBEsol": 6.65, "RPBE": 6.18, "optB86b-vdW": 6.36}}, "directions": "That barrier is for travel within the (0 0 1) plane or any equivalent. A vacancy that goes further than 5.6 Å from the guest wasn't tried, and might open more directions at that barrier.", "migration barrier in all three dimensions (an upper bound), eV": {"r²SCAN": 9.2, "PBEsol": 9.53, "RPBE": 8.69, "optB86b-vdW": 9.11}, "agreement": "r²SCAN, PBEsol, RPBE and optB86b-vdW put the migration barrier from 6.18 to 6.65 eV, a spread of 7% of r²SCAN's value."}, "rates": {"about": "Each is log₁₀ of a rate in s⁻¹, as ν exp(−E/kT) with that functional's energy. ν is 4.2 THz, the frequency in a sine-shaped well of the limiting hop's r²SCAN height, length and mass. That leaves out the entropy and the number of equivalent hops, which can add two or more decades, and an error of 0.1 eV is 0.75 decades at 400 °C.", "one pair's passages over the highest saddle": {"100 °C": {"r²SCAN": -74.8, "PBEsol": -77.2, "RPBE": -70.9, "optB86b-vdW": -73.3}, "400 °C": {"r²SCAN": -35.8, "PBEsol": -37.2, "RPBE": -33.7, "optB86b-vdW": -35.0}, "800 °C": {"r²SCAN": -17.8, "PBEsol": -18.6, "RPBE": -16.4, "optB86b-vdW": -17.3}}}, "the lowest form, in r²SCAN": {"form": "The guest is on a site of Ta, 0.0 Å from its centre. Empty site: Ta (5.3 Å from the guest).", "guest's nearest atoms' distances, Å": {"B": [2.44, 2.44, 2.44, 2.44, 2.44, 2.44, 2.44, 2.44, 2.45, 2.45, 2.45, 2.45], "Ta": [3.1, 3.1, 3.1, 3.1, 3.1, 3.1]}, "guest's Bader charge, e": 1.71, "guest's Bader volume, Å³": 10.6, "guest's moment, μB": 0.0, "relaxation volume, Å³": -2.4, "atoms around the guest (x y z from it, Å)": "B -1.55 -0.89 1.67; B 1.55 -0.89 1.67; B -1.55 -0.89 -1.67; B 1.55 -0.89 -1.67; B 1.55 0.90 1.66; B -1.55 0.90 1.66; B -1.55 0.90 -1.66; B 1.55 0.90 -1.66; B 0.00 1.80 -1.66; B 0.00 1.80 1.66; B 0.00 -1.80 1.66; B 0.00 -1.80 -1.66; Ta 3.10 0.00 0.00; Ta -3.10 0.00 0.00; Ta 1.54 -2.69 0.00; Ta -1.54 -2.69 0.00; Ta -1.55 2.69 0.00; Ta 1.55 2.69 0.00; Ta 0.00 -0.01 3.31; Ta 0.00 -0.01 -3.31"}, "the highest saddle, in r²SCAN": {"on a hop in which": "the guest moves 3.06 Å", "guest's nearest atoms' distances, Å": {"B": [2.16, 2.16, 2.16, 2.17], "Ta": [2.78, 2.79]}, "guest's Bader charge, e": 1.59, "guest's Bader volume, Å³": 12.6, "guest's moment, μB": 0.0, "relaxation volume, Å³": 4.5, "atoms around the guest (x y z from it, Å)": "B -0.83 0.48 -1.94; B -0.82 0.48 1.94; B 0.84 -0.48 -1.94; B 0.83 -0.48 1.94; Ta -2.41 1.39 0.01; Ta 2.41 -1.40 0.01; B -2.27 -0.45 -1.62; B -0.74 2.19 -1.63; B 2.28 0.45 -1.63; B -2.27 -0.45 1.63; B -0.74 2.19 1.64; B 0.75 -2.20 -1.63; B 2.28 0.45 1.63; B 0.75 -2.20 1.64"}, "path": {"about": "Energies here are r²SCAN's with the quicker settings, over form A, which is the lowest with the final ones. These hops can be repeated without end, and each round advances the guest by 1.55 Å along [1 0 0] on average.", "forms": {"A": {"energy, eV": 0.0, "form": "The guest is on a site of Ta, 0.0 Å from its centre. Empty site: Ta (5.3 Å from the guest)."}, "B": {"energy, eV": 0.16, "form": "The guest is on a site of Ta, 0.02 Å from its centre. Empty site: Ta (3.1 Å from the guest)."}}, "hops": [{"from": "A", "to": "B", "in which": "an atom of Ta moves 3.06 Å", "top, eV": 6.22}, {"from": "B", "to": "B", "in which": "the guest moves 3.06 Å", "top, eV": 6.39}, {"from": "B", "to": "A", "in which": "an atom of Ta moves 3.06 Å", "top, eV": 6.22}]}, "notes_on_the_results": {"doubts": ["In r²SCAN this ideal crystal would gain by forming vacancies at any chemical potentials, so a real one probably differs from it, and nothing is given for an equilibrium."]}, "run_times": ["r²SCAN relaxation of the perfect supercell, in our DFT code (192 atoms): 106 s on 16 vCPUs (AMD EPYC).", "r²SCAN single points at the full cutoff, on the fine mesh with a search for lower electronic states, and on the coarse mesh, in our DFT code, 2 runs (191 to 192 atoms): 726 to 793 s each on 16 vCPUs (AMD EPYC).", "single points in PBEsol, RPBE, optB86b-vdW, in our DFT code, 2 runs (191 to 192 atoms): 202 to 213 s each on 8 vCPUs (AMD EPYC).", "relaxations of a reference crystal or molecule in each functional, in our DFT code, 8 runs (1 to 36 atoms): 5 to 49 s each on 8 vCPUs (AMD EPYC).", "a search for forms and paths with the learned potential PET-OMat-S 1.0, which only proposes structures (191 atoms): 1,527 s on 8 vCPUs (Intel Xeon).", "a stretch of the search for the lowest path, which is many r²SCAN relaxations and elastic bands, in our DFT code (191 atoms): 138 s on one H100.", "r²SCAN single points at the full cutoff, on the fine mesh with a search for lower electronic states, and on the coarse mesh, in our DFT code, 6 runs (191 to 192 atoms): 32 to 53 s each on one H100.", "single points in PBEsol, RPBE, optB86b-vdW, in our DFT code, 2 runs (191 to 192 atoms): 11 to 46 s each on one H100.", "a search for single sites' forms with the learned potential PET-OMat-S 1.0, which only proposes structures, 2 runs (191 to 192 atoms): 83 to 785 s each on 4 vCPUs (AMD EPYC).", "r²SCAN relaxations of one site, in our DFT code, 2 runs (191 to 192 atoms): 102 to 107 s each on 8 vCPUs (AMD EPYC, AMD EPYC 9755)."]}